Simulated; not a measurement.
{"material": "amorphous Nb₀.₇Ga₀.₃O₂.₂ on GaN", "family": "amorphous insulators on GaN and silicon carbide", "design": {"channel": "GaN", "host": "Nb", "guest": "Ga", "share": 0.3, "nitrogen": 0}, "what": "one cell of amorphous Nb₀.₇Ga₀.₃O₂.₂", "formula": "Ga9Nb21O66", "method": "Quenched from the melt with the learned potential PET-MAD, which also gave the vibrations, and relaxed with its cell in r²SCAN (our DFT code). The gap with vibrations is from one snapshot, so its difference from the gap at rest is noisy. A gap is at Γ. It passes over one filled level for every 20 anions, and up to as many empty ones that are spread over fewer than ten atoms. The number of empty levels that are passed over is 1 in r²SCAN, 1 in HSE06, and in dielectric-dependent PBE0 1 at rest and 3 in the snapshot. So those four gaps may not all end on the same level. With 1 empty level passed over in each, and the same filled ones, the gaps would be 3.55, 4.62, 5.51 and 5.37 eV. Our DFT code is version 0.2.0, and VASP is version 6.6.1, in our patched build r10. PET-MAD gives forces in two ways, as the gradient of its energy and by a quicker direct prediction, which needn't agree with it. This cell was quenched with the gradient, and the glasses in the method's own check against measurements with the direct forces. The optical permittivity is from r²SCAN in VASP.", "check_against_measurements": {"summary": "Barriers for holes were compared with 18 photoemission values from three groups, mostly of simple oxides on GaN. A change of insulator within one group's values was 0.63 eV off, against 1.03 eV for predicting no change, but among the metal oxides alone it was hardly better than predicting no change. Barriers for electrons failed the same check (1.6 eV off, no better than no change), and oxynitrides, the interface's own dipole and the other properties are unchecked.", "properties": {"barrier for holes": {"bar": "missed, with an error in a change of 0.63 eV, where 0.5 was allowed and predicting no change gives 1.03", "least_change_taken_as_resolved": "0.65 eV"}}, "failed": {"barrier for electrons": "an error in a change of 1.63 eV, against a bar of 0.50 and 1.60 for predicting no change"}}, "known_limit": "Against 12 measured cases on GaN and SiC, ten of this method's conduction edges were within about 0.8 eV, as often high as low. MgO's was about 3 eV too low, and that of an oxide of Al and Ti 1.5 eV too high. So a change in the barrier for electrons between insulators was no better than predicting none.", "caveats": ["By our own rule, a cell is partly crystallised if its cations' strongest Bragg peak is over half a perfect crystal's. Glassy ones have 0.15 to 0.4 of it, and some lie between.", "The hybrid's gaps of these glasses can miss those of real films by about 2 eV either way. Silica's is 9.9 eV against a measured 8.9 (Afanas'ev and Stesmans, 2000), and MgO's barriers on GaN are 2.3 eV for holes and 0.1 for electrons, against a measured 1.2 and 2.8 (Supardan and colleagues, 2019)."], "quench_ps": 13.8, "partly_crystallised": false, "density_g_cm3": 4.008, "optical_permittivity_zz": 3.802, "gap_ev": {"r2scan": 3.555, "hse06": 4.619, "dielectric_dependent_pbe0": 5.507, "dielectric_dependent_pbe0_with_vibrations": 5.514}, "cations": {"Ga": {"anions_around": 4.556, "median_bond_angstrom": 1.875}, "Nb": {"anions_around": 5.381, "median_bond_angstrom": 1.94}}, "largest_force_left_ev_angstrom": 0.026, "structure_from_learned_potential": {"lattice_angstrom": [[11.566, 0.0, 0.0], [0.0, 11.566, 0.0], [0.0, 0.0, 11.566]], "sites_fractional": [["O", 0.775, 0.9057, 0.3244], ["O", 0.1211, 0.9083, 0.9408], ["Ga", 0.549, 0.128, 0.4236], ["Ga", 0.8871, 0.3376, 0.3398], ["O", 0.6933, 0.1905, 0.4258], ["O", 0.0627, 0.1375, 0.1573], ["O", 0.5562, 0.9807, 0.9426], ["O", 0.2814, 0.7696, 0.3473], ["Nb", 0.1542, 0.0563, 0.0334], ["Ga", 0.6198, 0.8757, 0.3074], ["O", 0.2795, 0.3667, 0.3606], ["Nb", 0.8404, 0.3949, 0.0429], ["O", 0.0596, 0.7228, 0.1048], ["Ga", 0.323, 0.6586, 0.8821], ["O", 0.0439, 0.7588, 0.3392], ["O", 0.771, 0.5735, 0.8425], ["Nb", 0.0538, 0.0925, 0.3088], ["O", 0.6084, 0.5765, 0.5261], ["O", 0.5472, 0.9664, 0.4133], ["O", 0.6899, 0.3078, 0.66], ["Nb", 0.1622, 0.4725, 0.3638], ["O", 0.8466, 0.1016, 0.6362], ["O", 0.5741, 0.4108, 0.8698], ["Nb", 0.2599, 0.9232, 0.817], ["Nb", 0.468, 0.9395, 0.5778], ["O", 0.3256, 0.9447, 0.5147], ["Ga", 0.0575, 0.6145, 0.9918], ["O", 0.6542, 0.9556, 0.693], ["O", 0.7839, 0.4637, 0.3682], ["O", 0.8914, 0.9752, 0.8332], ["O", 0.8438, 0.3269, 0.1848], ["O", 0.2957, 0.712, 0.1338], ["Ga", 0.9703, 0.8628, 0.9169], ["Nb", 0.1559, 0.7796, 0.2152], ["Nb", 0.3162, 0.2342, 0.2506], ["O", 0.8332, 0.7781, 0.7191], ["O", 0.9333, 0.1781, 0.3596], ["Nb", 0.7625, 0.5765, 0.4742], ["O", 0.8725, 0.8505, 0.0448], ["O", 0.0544, 0.5917, 0.7173], ["Nb", 0.6151, 0.5704, 0.9168], ["Nb", 0.3207, 0.53, 0.1067], ["Nb", 0.9204, 0.8543, 0.3985], ["Nb", 0.549, 0.3333, 0.7357], ["O", 0.3457, 0.6159, 0.5262], ["O", 0.8484, 0.5551, 0.6083], ["O", 0.0417, 0.1212, 0.9423], ["O", 0.5004, 0.7779, 0.5961], ["O", 0.4494, 0.8573, 0.1739], ["O", 0.3917, 0.8052, 0.9324], ["O", 0.8268, 0.7098, 0.415], ["O", 0.415, 0.9558, 0.739], ["O", 0.8904, 0.3265, 0.5106], ["O", 0.0328, 0.3971, 0.3237], ["Nb", 0.5832, 0.0572, 0.8006], ["Ga", 0.8215, 0.9463, 0.6859], ["O", 0.3186, 0.3738, 0.1369], ["O", 0.61, 0.7184, 0.0026], ["Nb", 0.8879, 0.6382, 0.7509], ["O", 0.2037, 0.1562, 0.3441], ["O", 0.4267, 0.5637, 0.2306], ["O", 0.2836, 0.0448, 0.927], ["O", 0.8218, 0.0845, 0.0658], ["O", 0.4848, 0.1933, 0.7881], ["O", 0.966, 0.4926, 0.024], ["O", 0.1481, 0.7703, 0.571], ["O", 0.4305, 0.5654, 0.982], ["O", 0.2245, 0.7635, 0.7931], ["O", 0.4689, 0.4299, 0.643], ["O", 0.9771, 0.7062, 0.8854], ["O", 0.9534, 0.9578, 0.2526], ["O", 0.5583, 0.7354, 0.3379], ["O", 0.7025, 0.4847, 0.0369], ["O", 0.8912, 0.8969, 0.546], ["O", 0.0717, 0.969, 0.4329], ["Nb", 0.4101, 0.7219, 0.2702], ["Nb", 0.4724, 0.6134, 0.6183], ["O", 0.1873, 0.5601, 0.2305], ["O", 0.2814, 0.1458, 0.1236], ["O", 0.7141, 0.1254, 0.8446], ["Nb", 0.8163, 0.9524, 0.1482], ["O", 0.1673, 0.9334, 0.1688], ["Nb", 0.1886, 0.634, 0.6363], ["Nb", 0.7853, 0.222, 0.5553], ["O", 0.8559, 0.2844, 0.9293], ["Ga", 0.8756, 0.124, 0.9155], ["O", 0.457, 0.1893, 0.3112], ["O", 0.1381, 0.5329, 0.513], ["O", 0.6525, 0.9131, 0.1503], ["O", 0.3288, 0.5914, 0.7341], ["Ga", 0.171, 0.9249, 0.5458], ["O", 0.5502, 0.6244, 0.7787], ["O", 0.2098, 0.5727, 0.9709], ["O", 0.1741, 0.98, 0.6972], ["Nb", 0.5177, 0.8479, 0.0267], ["O", 0.5127, 0.1045, 0.5786]]}, "structure_after_r2scan": {"lattice_angstrom": [[11.063, 0.529, -0.215], [0.529, 11.739, 0.2], [-0.215, 0.2, 11.629]], "sites_fractional": [["O", 0.7861, 0.8763, 0.3087], ["O", 0.1229, 0.9066, 0.9419], ["Ga", 0.5586, 0.1095, 0.4189], ["Ga", 0.8913, 0.3601, 0.3478], ["O", 0.7048, 0.1649, 0.4247], ["O", 0.0615, 0.1319, 0.1659], ["O", 0.5798, 0.9754, 0.937], ["O", 0.3174, 0.7247, 0.3537], ["Nb", 0.1518, 0.0495, 0.0359], ["Ga", 0.6178, 0.8735, 0.3], ["O", 0.3017, 0.3445, 0.3647], ["Nb", 0.8445, 0.3973, 0.0542], ["O", 0.0767, 0.7204, 0.1007], ["Ga", 0.3235, 0.6162, 0.8637], ["O", 0.0648, 0.7607, 0.3338], ["O", 0.7547, 0.598, 0.848], ["Nb", 0.0594, 0.0933, 0.3195], ["O", 0.5357, 0.5981, 0.4541], ["O", 0.5637, 0.9496, 0.4231], ["O", 0.6833, 0.2876, 0.6275], ["Nb", 0.1806, 0.4579, 0.3591], ["O", 0.8781, 0.114, 0.6458], ["O", 0.6096, 0.4167, 0.8452], ["Nb", 0.263, 0.9242, 0.8306], ["Nb", 0.4714, 0.9437, 0.5858], ["O", 0.3253, 0.9129, 0.5274], ["Ga", 0.0503, 0.6142, 0.9914], ["O", 0.6512, 0.9917, 0.6838], ["O", 0.7845, 0.4987, 0.357], ["O", 0.8811, 0.9791, 0.8362], ["O", 0.846, 0.3308, 0.198], ["O", 0.332, 0.6907, 0.1433], ["Ga", 0.9679, 0.8573, 0.9145], ["Nb", 0.1776, 0.7656, 0.2139], ["Nb", 0.3243, 0.2169, 0.242], ["O", 0.8163, 0.803, 0.7078], ["O", 0.9425, 0.1893, 0.3858], ["Nb", 0.7287, 0.6163, 0.44], ["O", 0.8781, 0.8606, 0.0493], ["O", 0.9913, 0.5843, 0.6763], ["Nb", 0.6081, 0.5694, 0.9192], ["Nb", 0.3352, 0.5172, 0.1122], ["Nb", 0.9325, 0.855, 0.405], ["Nb", 0.5599, 0.3374, 0.7224], ["O", 0.3261, 0.6637, 0.5891], ["O", 0.7269, 0.5968, 0.6109], ["O", 0.0261, 0.12, 0.9492], ["O", 0.5395, 0.7825, 0.5991], ["O", 0.4815, 0.8269, 0.2055], ["O", 0.3785, 0.8706, 0.9822], ["O", 0.8569, 0.7074, 0.4488], ["O", 0.4214, 0.9662, 0.7444], ["O", 0.8814, 0.3499, 0.509], ["O", 0.0458, 0.3934, 0.3184], ["Nb", 0.5738, 0.07, 0.8042], ["Ga", 0.8264, 0.9661, 0.6816], ["O", 0.3221, 0.362, 0.1404], ["O", 0.5957, 0.719, 0.9955], ["Nb", 0.842, 0.6528, 0.7235], ["O", 0.2186, 0.1437, 0.3434], ["O", 0.4685, 0.528, 0.2257], ["O", 0.264, 0.0624, 0.9162], ["O", 0.8093, 0.0948, 0.0663], ["O", 0.4728, 0.2119, 0.7701], ["O", 0.9633, 0.4973, 0.036], ["O", 0.0992, 0.7693, 0.5837], ["O", 0.438, 0.543, 0.9782], ["O", 0.277, 0.7644, 0.8159], ["O", 0.479, 0.4547, 0.6376], ["O", 0.9743, 0.7063, 0.8725], ["O", 0.9486, 0.9746, 0.2661], ["O", 0.6349, 0.7129, 0.322], ["O", 0.6902, 0.4859, 0.0456], ["O", 0.8742, 0.9237, 0.5324], ["O", 0.0796, 0.9625, 0.4359], ["Nb", 0.4556, 0.6769, 0.2855], ["Nb", 0.4853, 0.6328, 0.6099], ["O", 0.2042, 0.5529, 0.2317], ["O", 0.2841, 0.1328, 0.1198], ["O", 0.7022, 0.1514, 0.8399], ["Nb", 0.8165, 0.9621, 0.1491], ["O", 0.1787, 0.9187, 0.1697], ["Nb", 0.1514, 0.6172, 0.6294], ["Nb", 0.8099, 0.2166, 0.5365], ["O", 0.8513, 0.294, 0.9422], ["Ga", 0.8583, 0.1319, 0.9164], ["O", 0.4793, 0.1635, 0.2847], ["O", 0.1589, 0.5219, 0.5042], ["O", 0.6417, 0.9459, 0.153], ["O", 0.2366, 0.545, 0.7538], ["Ga", 0.1681, 0.9042, 0.5627], ["O", 0.4951, 0.6242, 0.7837], ["O", 0.2138, 0.5645, 0.9831], ["O", 0.1644, 0.9682, 0.703], ["Nb", 0.5274, 0.8598, 0.0421], ["O", 0.4719, 0.1033, 0.5485]]}, "run_times": ["r²SCAN and HSE06 on the channel's crystal in our DFT code (4 atoms): 11 s on 16 vCPUs (Intel Xeon).", "melt and quench of the insulator on the channel with PET-MAD, 10 runs (286 atoms): 802 to 1,728 s each on 16 vCPUs (AMD EPYC, Intel Xeon).", "r²SCAN relaxation of the stack in our DFT code, 10 runs (376 atoms): 570 to 1,506 s each on 16 vCPUs (Intel Xeon).", "melt, quench and vibrations of the glass with PET-MAD, on its energy's gradient, 6 runs (96 atoms): 2,752 to 3,851 s each on 4 vCPUs (AMD EPYC).", "r²SCAN relaxation of the glass in our DFT code, 6 runs (96 atoms): 265 to 511 s each on 16 vCPUs (AMD EPYC, Intel Xeon).", "levels of the glass in our DFT code, once with HSE06 and twice with dielectric-dependent PBE0, 6 runs (96 atoms): 219 to 390 s each on 16 vCPUs (AMD EPYC, Intel Xeon)."]}